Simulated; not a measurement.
{"material": "amorphous SiO₂/largely crystalline HfO₂ with an oxide layer of Eu, at 3.6×10¹⁴ cations/cm²", "family": "thinner and thicker dipole layers between amorphous silica and largely crystalline hafnia", "design": {"dopant": "Eu", "codopant": null, "share": 50, "cations": 4}, "added_cations_1e14_per_cm2": {"Eu": 3.63}, "method": "Learned potentials made this structure. NEP89 quenched the two films, and PET-MAD relaxed them, and then, with every mass set to 25 u, melted the middle of the stack at 5000 K, held it at 3200 K for 4.5 ps, cooled it to 1400 K in 9 ps and then to 100 K, and relaxed it. r²SCAN in VASP at 420 eV (PAW, Γ point, dipole correction) then relaxed it for up to 12 steps, towards 0.12 eV/Å. Atoms tagged 0 stayed where the potentials put them, and those tagged 2 moved as one body. A threshold shift is the vacuum step of a blank, which is the same stack with a layer of HfO₂, less this stack's. The learned potential is poor for open 4f shells, so it melted Y in place of Eu, and only the DFT relaxation tells the two apart. There Eu is trivalent, with its 4f electrons held in the core, so their levels are left out of the gap. Our DFT code has no PAW file of Eu, Gd or Yb with 4f in the core, so VASP calculated these cells. The undoped ones are our DFT code's. The blank's layer has as many cations as this one. What HSE06 adds to the blank is taken from a blank with eight. No cell was tested for whether bonds still join the silica to the hafnia.", "check_against_measurements": "At this dose the method failed its check. With La, Al and Y, mean shifts from the blank were 0.165 V off, where predicting no shift gives 0.166, though the three came out in the measured order. From the stack with no layer, which wasn't the check's zero, they were 0.05 V off. The measured values were interpolated or scaled from other doses, and the other elements and quantities are unchecked at this one. No measured shift was compared for Eu.", "limits": "There is no silicon channel, gate metal or fixed charge, and the layer was put at the interface by hand. The potentials have no explicit long-range electrostatics. PET-MAD's energies favour large dipoles more than r²SCAN's do, so it probably exaggerates differences between layers. The slab's free faces can set its gap. The melt's height is fixed by an assumed volume for each oxide, which the added thickness mostly repeats.", "note": "This is one small glass. Its step scatters from glass to glass by 0.6 to 1.2 V, depending on the layer, so only the mean of many is a prediction. A state's shares are of its weight inside VASP's PAW spheres, and another division would give other shares.", "zero_of_the_shifts": "The blank only adds HfO₂ to HfO₂, which should shift nothing, yet its vacuum step lies 0.21 ± 0.05 V from that of the stack with no layer, for an unknown cause. So the zero of these shifts is unsure by about that much, and those from the blank were mostly more negative than the measured ones.", "threshold_shift_of_all_cells_V": {"mean": -0.26, "standard_error": 0.078, "cells": 127, "mean_from_the_stack_with_no_layer": -0.049}, "r2SCAN": {"vacuum_step_hafnia_less_silica_eV": -1.827, "slab_gap_eV": 4.044, "highest_filled_state_shares": {"O": 0.9, "Si": 0.0, "Hf": 0.04, "Eu": 0.07}, "lowest_empty_state_shares": {"O": 0.14, "Si": 0.0, "Hf": 0.86, "Eu": 0.0}, "threshold_shift_V": -0.254, "largest_force_left_eV_per_angstrom": 0.161, "dopants": {"Eu": {"effective_coordination_number": 5.17, "oxygen_bond_angstrom": 2.304, "share_of_its_oxygens_on_Si": 0.47, "share_of_its_oxygens_on_Hf": 0.74}}, "Si_O_Si_bridges": 40, "oxygens_on_one_Si": 16, "O_O_bonds": 0}, "structure_from_the_learned_potentials": {"cell_angstrom": [10.5, 10.5, 28.0], "elements": "O O O O O Si O Si O O O O Si O Si O Si O Si O O O O Si O Si Si Si O Si O O O Si O Si Si O Si Si O O Si O O Si O Si O O O O O O O Si Si O O O O Si O O O O O O Si O O Si O Hf O O O O Hf Hf O O Hf O O Hf O O Hf O Hf O O O O O Hf O Hf O O O O O O O Hf O O O Hf Hf Hf O O Hf O Hf Hf O O O Hf Hf Hf O O O O O O Hf Hf Hf O O Hf O O O O O O Hf O O Eu O O Eu Eu O O Eu", "tags": "0001011101010110011000000001011011100000001011011100110001011111101111011222212112112211212122221211222212212112211212122211112221121112111112121111111111", "positions_angstrom": [[1.98, 3.914, 8.002], [7.871, 2.614, 8.12], [5.545, 5.747, 6.624], [6.967, 9.477, 10.166], [4.013, 0.08, 6.044], [5.059, 2.282, 11.871], [3.539, 5.502, 10.063], [2.244, 5.614, 11.029], [9.98, 6.447, 5.242], [6.34, 3.198, 12.354], [4.756, 4.007, 8.392], [5.73, 0.985, 11.179], [0.583, 4.335, 8.732], [8.376, 1.181, 10.246], [3.53, 8.365, 11.355], [0.914, 9.46, 8.982], [7.845, 2.907, 6.505], [2.298, 4.601, 12.287], [2.002, 0.072, 9.641], [8.814, 4.104, 5.984], [8.344, 1.584, 5.67], [6.611, 7.559, 8.301], [1.002, 4.284, 5.588], [5.262, 9.753, 6.66], [1.362, 9.98, 6.468], [8.335, 0.04, 6.192], [10.143, 5.045, 6.083], [7.662, 10.209, 14.16], [5.351, 8.254, 6.036], [9.064, 4.713, 13.779], [8.572, 8.896, 14.169], [2.798, 0.661, 8.296], [10.217, 3.575, 13.402], [7.224, 0.322, 11.055], [3.897, 2.138, 12.993], [9.176, 7.733, 5.881], [5.084, 4.227, 6.822], [10.095, 8.07, 7.177], [2.203, 3.553, 6.414], [0.196, 9.522, 7.533], [6.27, 3.27, 6.254], [4.989, 9.603, 8.247], [6.987, 3.302, 15.76], [9.394, 0.018, 7.447], [1.713, 2.412, 14.89], [4.706, 4.436, 9.916], [2.123, 1.965, 6.109], [1.675, 6.216, 17.997], [7.731, 0.23, 12.591], [6.103, 5.023, 10.55], [6.756, 10.362, 6.531], [8.835, 9.25, 5.263], [2.34, 7.202, 11.426], [3.972, 8.661, 12.896], [10.26, 2.956, 8.904], [2.582, 0.539, 6.696], [6.294, 7.138, 6.754], [4.824, 7.989, 10.399], [7.734, 7.048, 6.073], [9.485, 5.982, 14.674], [8.346, 3.711, 10.508], [7.208, 4.288, 11.492], [8.057, 5.148, 12.578], [0.048, 1.421, 17.079], [1.47, 1.259, 10.61], [10.331, 5.324, 7.685], [4.28, 3.084, 10.697], [0.941, 5.117, 10.122], [8.755, 2.552, 9.454], [7.263, 2.323, 17.098], [3.7, 4.014, 6.006], [5.837, 8.651, 9.304], [6.742, 10.254, 17.528], [1.814, 7.26, 21.23], [5.311, 0.577, 22.758], [0.063, 0.89, 20.931], [5.31, 3.384, 22.696], [3.185, 5.817, 17.584], [8.814, 2.01, 21.225], [5.199, 1.247, 17.224], [4.321, 8.131, 16.616], [1.811, 0.577, 22.753], [3.366, 3.821, 18.684], [9.648, 9.252, 16.766], [5.315, 8.637, 22.704], [5.315, 7.261, 21.234], [10.124, 3.816, 16.557], [1.726, 9.682, 17.841], [3.564, 9.926, 22.329], [1.833, 7.442, 19.105], [0.065, 9.928, 22.327], [5.676, 2.556, 15.27], [3.563, 0.891, 20.938], [8.814, 5.824, 22.755], [5.309, 5.823, 22.758], [7.068, 8.669, 20.753], [1.791, 0.382, 16.065], [0.063, 6.143, 20.936], [4.233, 9.181, 14.812], [5.311, 7.712, 19.061], [1.812, 5.824, 22.751], [3.563, 6.144, 20.935], [1.81, 3.384, 22.69], [7.063, 6.145, 20.942], [3.711, 2.822, 17.039], [3.557, 3.414, 20.74], [0.061, 4.673, 22.32], [4.267, 0.02, 18.435], [0.063, 8.664, 20.75], [8.794, 2.057, 19.047], [10.47, 3.166, 18.478], [3.56, 4.674, 22.322], [5.312, 2.009, 21.229], [8.806, 4.597, 18.692], [3.843, 0.466, 15.768], [7.065, 9.927, 22.334], [5.395, 2.294, 19.033], [1.812, 2.009, 21.222], [7.185, 8.548, 18.592], [1.817, 8.635, 22.699], [8.812, 3.385, 22.694], [0.058, 3.415, 20.737], [10.485, 8.716, 18.532], [5.244, 6.206, 16.974], [10.147, 2.31, 15.11], [4.646, 5.383, 15.335], [7.062, 3.418, 20.743], [7.064, 0.895, 20.944], [8.815, 8.636, 22.707], [6.925, 4.688, 16.634], [0.334, 0.353, 14.672], [7.062, 4.674, 22.326], [7.013, 3.71, 18.71], [3.57, 8.786, 18.496], [8.904, 7.379, 18.997], [8.818, 0.578, 22.755], [8.628, 0.596, 17.418], [1.841, 2.398, 19.091], [5.301, 4.853, 18.615], [2.143, 9.122, 15.13], [6.118, 9.879, 14.598], [3.572, 8.667, 20.748], [8.885, 9.907, 19.014], [8.815, 7.263, 21.235], [0.52, 6.918, 17.09], [7.058, 7.222, 17.082], [10.435, 8.465, 14.876], [1.337, 4.799, 18.678], [8.192, 3.555, 14.707], [1.711, 2.54, 12.316], [8.928, 5.895, 16.942], [8.328, 0.877, 15.216], [2.919, 9.672, 10.633], [3.74, 3.486, 14.874]]}, "structure_after_r2SCAN": {"cell_angstrom": [10.5, 10.5, 28.0], "elements": "O O O O O Si O Si O O O O Si O Si O Si O Si O O O O Si O Si Si Si O Si O O O Si O Si Si O Si Si O O Si O O Si O Si O O O O O O O Si Si O O O O Si O O O O O O Si O O Si O Hf O O O O Hf Hf O O Hf O O Hf O O Hf O Hf O O O O O Hf O Hf O O O O O O O Hf O O O Hf Hf Hf O O Hf O Hf Hf O O O Hf Hf Hf O O O O O O Hf Hf Hf O O Hf O O O O O O Hf O O Eu O O Eu Eu O O Eu", "tags": "0001011101010110011000000001011011100000001011011100110001011111101111011222212112112211212122221211222212212112211212122211112221121112111112121111111111", "positions_angstrom": [[1.98, 3.914, 8.002], [7.871, 2.614, 8.12], [5.545, 5.747, 6.624], [6.964, 9.394, 10.146], [4.013, 0.08, 6.044], [5.085, 2.225, 11.723], [3.503, 5.525, 10.027], [2.252, 5.612, 11.046], [9.98, 6.447, 5.242], [6.284, 3.202, 12.286], [4.756, 4.007, 8.392], [5.819, 1.056, 10.894], [0.583, 4.335, 8.732], [8.478, 1.059, 10.108], [3.518, 8.33, 11.246], [0.914, 9.46, 8.982], [7.845, 2.907, 6.505], [2.435, 4.66, 12.343], [1.995, 0.052, 9.603], [8.814, 4.104, 5.984], [8.344, 1.584, 5.67], [6.611, 7.559, 8.301], [1.002, 4.284, 5.588], [5.262, 9.753, 6.66], [1.362, 9.98, 6.468], [8.335, 0.04, 6.192], [10.143, 5.045, 6.083], [7.708, 10.126, 13.954], [5.351, 8.254, 6.036], [9.176, 4.631, 13.496], [8.574, 8.788, 13.87], [2.798, 0.661, 8.296], [10.289, 3.485, 13.083], [7.27, 0.292, 10.901], [3.954, 1.932, 12.831], [9.176, 7.733, 5.881], [5.084, 4.227, 6.822], [10.095, 8.07, 7.177], [2.203, 3.553, 6.414], [0.196, 9.522, 7.533], [6.27, 3.27, 6.254], [4.989, 9.603, 8.247], [7.084, 3.183, 15.439], [9.394, 0.018, 7.447], [1.774, 2.313, 14.646], [4.668, 4.458, 9.893], [2.123, 1.965, 6.109], [1.829, 6.044, 17.596], [7.712, 0.256, 12.445], [6.078, 5.029, 10.495], [6.756, 10.362, 6.531], [8.835, 9.25, 5.263], [2.28, 7.22, 11.371], [4.087, 8.562, 12.734], [10.26, 2.956, 8.904], [2.582, 0.539, 6.696], [6.294, 7.138, 6.754], [4.763, 7.915, 10.272], [7.734, 7.048, 6.073], [9.689, 5.892, 14.343], [8.295, 3.588, 10.493], [7.172, 4.264, 11.412], [8.067, 5.148, 12.431], [0.161, 1.288, 16.724], [1.377, 1.23, 10.489], [10.331, 5.324, 7.685], [4.208, 3.107, 10.67], [0.947, 5.033, 10.178], [8.782, 2.492, 9.419], [7.388, 2.192, 16.756], [3.7, 4.014, 6.006], [5.823, 8.624, 9.273], [6.9, 10.12, 17.208], [1.956, 7.059, 20.83], [5.454, 0.376, 22.358], [0.206, 0.689, 20.532], [5.453, 3.183, 22.296], [3.31, 5.584, 17.141], [8.957, 1.809, 20.826], [5.327, 1.1, 16.854], [4.394, 7.98, 16.334], [1.954, 0.376, 22.353], [3.488, 3.674, 18.321], [9.866, 9.146, 16.386], [5.457, 8.436, 22.304], [5.457, 7.06, 20.835], [10.25, 3.686, 16.227], [1.87, 9.562, 17.556], [3.707, 9.724, 21.93], [2.005, 7.249, 18.72], [0.208, 9.726, 21.928], [5.765, 2.457, 14.955], [3.705, 0.69, 20.538], [8.956, 5.624, 22.356], [5.451, 5.622, 22.358], [7.21, 8.468, 20.353], [1.84, 0.272, 15.726], [0.206, 5.942, 20.536], [4.304, 9.078, 14.609], [5.449, 7.536, 18.689], [1.954, 5.622, 22.351], [3.705, 5.943, 20.536], [1.952, 3.183, 22.291], [7.205, 5.944, 20.543], [3.869, 2.696, 16.708], [3.699, 3.212, 20.341], [0.203, 4.472, 21.92], [4.461, -0.137, 18.092], [0.205, 8.463, 20.35], [8.951, 1.863, 18.686], [10.602, 3.005, 18.12], [3.702, 4.473, 21.922], [5.454, 1.808, 20.829], [8.917, 4.394, 18.366], [3.882, 0.356, 15.511], [7.207, 9.726, 21.934], [5.548, 2.129, 18.664], [1.954, 1.808, 20.822], [7.319, 8.406, 18.226], [1.959, 8.434, 22.299], [8.954, 3.184, 22.294], [0.201, 3.214, 20.337], [10.65, 8.547, 18.137], [5.383, 6.091, 16.661], [10.227, 2.194, 14.794], [4.872, 5.393, 14.96], [7.204, 3.217, 20.343], [7.206, 0.694, 20.544], [8.957, 8.435, 22.308], [7.015, 4.553, 16.337], [0.44, 0.284, 14.266], [7.204, 4.474, 21.927], [7.106, 3.561, 18.349], [3.696, 8.67, 18.172], [9.038, 7.209, 18.61], [8.96, 0.377, 22.355], [8.763, 0.448, 17.099], [1.972, 2.23, 18.711], [5.407, 4.71, 18.292], [2.236, 9.022, 14.831], [6.18, 9.852, 14.471], [3.714, 8.466, 20.348], [9.041, 9.706, 18.632], [8.957, 7.062, 20.836], [0.685, 6.784, 16.715], [7.167, 7.127, 16.704], [10.547, 8.309, 14.405], [1.46, 4.639, 18.297], [8.318, 3.467, 14.426], [1.776, 2.508, 12.146], [9.055, 5.773, 16.627], [8.456, 0.764, 14.958], [2.926, 9.69, 10.616], [3.815, 3.52, 14.564]]}, "run_times": ["melt and quench of 2 cells with the learned potential PET-MAD, 64 runs (154 atoms): 1,886 to 5,614 s each on 4 vCPUs (AMD EPYC, Intel Xeon).", "r²SCAN relaxation in VASP, 127 runs (154 atoms): 874 to 3,984 s each on 16 vCPUs (AMD EPYC, Intel Xeon).", "HSE06 single point in VASP, 4 runs (154 atoms): 1,485 to 1,872 s each on 16 vCPUs (AMD EPYC, Intel Xeon)."]}